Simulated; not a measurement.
{"formula": "Sr2MgFeO6", "space_group": "Fm-3m", "property": "orbital make-up of the electronic states", "method": {"name": "r²SCAN+U (U = 2.5 eV on Fe), with Löwdin's projections of the states", "program": "our DFT code", "known_error": "In our tests on eleven compounds of Cr to Ni, VASP's U, which acts on other orbitals than our DFT code's, gave the d states 1 to 9 points more of the valence edge, in one made the lowest empty state another band's, and moved the d states' centre up by up to 0.4 eV and the anion's p down by up to 0.6 in the five where those were compared, while another choice of orbitals often changes a share by 10 to 60% of itself."}, "notes": ["Our DFT code projects the states on free atoms' orbitals, made orthogonal by Löwdin's method, and our own script averages over energy, so counts and shares are approximate.", "A shell's centre is the mean energy of the middle 80% of its filled states, over all its element's atoms, and its marks are the means around their 10% and 90% points. Its count includes its share of the bonds, so a formally empty shell has one too.", "What a shell has below the lowest energy that is counted, as in the 2s bands of N, O and F, is left out, so its count can be short.", "Energies are from the Fermi level, and states are counted down to −12 eV. A shell may have gaps between its marks, so its centre is a mean and needn't be a level. Weight in a distant band can pull a mark far out, and the centre too.", "The U lowers the filled states of the shell that it acts on and raises the empty ones, so these figures depend on its size.", "Densities of states are of both spins, and are converged to about 5%, except beside narrow peaks and in dips. Those at the Fermi level are averaged over about 0.1 eV, so beside a steep edge they take in its tail.", "The rest of the states lies in shells that aren't named, such as most elements' outer s, or in no orbital, as between the atoms. Most metals' empty p shells aren't projected on, so their neighbours' counts and shares take in part of that weight.", "The empty d shell of Sr is projected on for the shares, and not for the counts.", "The d shell of Sr is wide enough to take in part of the neighbours' states, so its weight at the Fermi level can be too high.", "The remaining notes are on the crystal's structure and ground state.", "r²SCAN+U can choose the wrong magnetic order, or give one to a crystal that really has none."], "caution": "The crystal's structure or ground state is in some doubt; see the notes after the results.", "values": {"filled_shells": {"Fe 3d": {"electrons_per_atom": 5.6, "centre_eV": -5.42, "lower_mark_eV": -6.7, "upper_mark_eV": -2.4}, "O 2p": {"electrons_per_atom": 5.1, "centre_eV": -2.18, "lower_mark_eV": -4.7, "upper_mark_eV": -0.5}}, "states_at_the_fermi_level_per_eV_per_atom": 0.26, "mean_states_per_eV_per_atom_in_ranges_from_the_fermi_level": {"−1.5 to 0 eV": 0.85, "−0.3 to 0 eV": 0.35, "0 to 0.3 eV": 0.24, "0 to 1.5 eV": 0.086}, "shares_at_the_fermi_level_percent": {"O 2p": 96, "Sr 4d": 2, "the rest": 1}, "states_at_the_fermi_level_per_eV_per_atom_of_its_element": {"Sr 4d": 0.031, "Fe 3d": 0.013, "O 2p": 0.42}}, "structure": {"cell": {"a": 7.736}, "sites": [["Sr", "8c", 0.25, 0.25, 0.25], ["Mg", "4a", 0, 0, 0], ["Fe", "4b", 0.5, 0.5, 0.5], ["O", "24e", 0.2625, 0, 0]], "relaxed_in": "r²SCAN+U (U = 2.5 eV on Fe)", "starting_structure": "a calculated one from the Alexandria database"}, "ground_state": {"method": "r²SCAN+U", "program": "our DFT code", "energy_above_hull_meV_per_atom": 57, "magnetic_order": "ferromagnetic"}, "notes_on_the_results": {"notes": ["Within 1.5 eV of the Fermi level the density of states, per eV and atom and averaged over about 0.1 eV, is highest (1.17) at −0.80 eV. It stays above half of that from −1.88 to −0.28 eV, which reaches beyond those 1.5 eV. Unaveraged, it is under 0.002, as in a gap or a very light band, from about +0.48 to +0.98 eV.", "The remaining notes are on the crystal's structure and ground state.", "The Fe ions lie on a symmetry axis and, by a rough count from the net moment, may have their d level partly filled. Uniform strains that split it led to no clearly lower state, but no run started from a Jahn–Teller distortion that alternates from ion to ion. So r²SCAN+U could have missed a gap that needs such a distortion, or an order of the orbitals or charges.", "The electrons with a U may settle in several states, and this is the lowest that a search found in this cell.", "The crystal comes out as a metal with its U, which suits insulators: a U favours moments, and an order of charges or orbitals that would open a gap can be missed."]}, "run_times": {"this_property": ["Our DFT code, r²SCAN+U single point with density of states, 2 runs (10 atoms, 8×8×8 k-mesh, 15×15×15 k-mesh for the density of states, spin-polarised): 14 to 27 s each on 16 vCPUs (AMD EPYC).", "Of these, the runs added for the analysis of the shells (methods run: r²SCAN+U) used 7.2 vCPU-minutes.", "Of these, the runs added for the analysis of the Fermi level (methods run: r²SCAN+U) used 3.7 vCPU-minutes.", "A calculation may also rest on runs that weren't added for it."]}}